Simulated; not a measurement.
{"formula": "Sr2GaNbO6", "space_group": "Fm-3m", "property": "effective masses", "method": {"name": "r²SCAN without spin–orbit coupling or phonons, as the bare bands' conductivity masses, averaged over each edge's carriers at 300 K", "program": "The DFT code and BoltzTraP2 26.3.1", "known_error": "In our tests against HSE06 with spin–orbit coupling, r²SCAN's mean masses were 8% off for the electrons of 12 semiconductors and 13% off for the holes of nine, which were mostly too light."}, "notes": ["The distance to the next band is the least at one k-point, among the states within 0.1 eV of the edge.", "The remaining notes are on the crystal's structure and ground state.", "In a wide-gap oxide of Ti, V, Nb, Ta, Mo or W, the gap in r²SCAN is typically 0 to 15% below the measured edge of absorption, by our tests."], "structure": {"cell": {"a": 7.893}, "sites": [["Sr", "8c", 0.25, 0.25, 0.25], ["Ga", "4a", 0, 0, 0], ["Nb", "4b", 0.5, 0.5, 0.5], ["O", "24e", 0.2497, 0, 0]], "relaxed_in": "r²SCAN", "starting_structure": "a calculated one from the Materials Project"}, "values": {"electron_mass_mₑ": 1.7, "electron_density_of_states_mass_mₑ": 5.9, "effective_density_of_conduction_states_at_300_K_per_cm3": 3.6e+20, "conduction_bottom_at": "Γ", "distance_to_the_next_conduction_band_eV": 0.0, "hole_mass_mₑ": 1.9, "hole_density_of_states_mass_mₑ": 5.4, "effective_density_of_valence_states_at_300_K_per_cm3": 3.1e+20, "valence_top_at": "Γ", "distance_to_the_next_valence_band_eV": 0.0}, "ground_state": {"method": "r²SCAN", "program": "dft", "energy_above_hull_meV_per_atom": 0, "magnetic_order": "none"}, "notes_on_the_results": {"notes": ["Three bands meet at the conduction bottom, to within 5 meV.", "Three bands meet at the valence top, to within 5 meV."]}, "run_times": {"this_property": ["r²SCAN single point with band energies, 4 runs (10 atoms, 4×4×4 k-mesh): from 6 s (bands at 22 k-points) to 12 s (bands at 117 k-points) on 4 vCPUs (AMD EPYC), summing to 33 s.", "r²SCAN single point with band energies, 2 runs (10 atoms, 4×4×4 k-mesh, bands at 320 k-points): 8 s each on 16 vCPUs (AMD EPYC).", "BoltzTraP2, band interpolation and Boltzmann transport (10 atoms, 6 bands, 316 irreducible k-points): 14 s on 4 vCPUs (AMD EPYC).", "Together these used 7.4 vCPU-minutes."]}}